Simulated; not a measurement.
{"formula": "C6H4N4O3Zn", "space_group": "P2_1/c", "property": "point defect", "of": {"defect": "Cl on O's site", "site": ["O", "4e", 0.2884, 0.5469, 0.699]}, "method": {"name": "r²SCAN+rVV10 supercell at one k-point, searched from several starting structures in PBEsol, relaxed in VASP, given its energies by single points in our DFT code, corrected for its size, and set against HSE06's band edges", "program": "VASP 6.6.1 for the supercells' structures, with our DFT code for their energies, our DFT code for the band edges and the permittivity, and pydefect 0.10.1 for the correction", "known_error": "Twenty donors' levels were 0.15 eV from measured ones on average, but the seven deeper than 0.1 eV were 0.4 off and the worst 1.4; formation energies were 0.5 eV off for Schottky and Frenkel pairs, nearly all in halides, and a like calculation of neutral oxygen vacancies was 0.8 eV off. All those tests but the oxygen vacancies' had VASP's energies for the supercells, and not our DFT code's. The cells weren't relaxed again in our DFT code, which would usually change the energies only slightly. A capture's relaxation and emission peak are more sensitive to that."}, "notes": ["Charges from +3 to −1 were calculated, in a supercell of 144 atoms whose images lie 10.0 Å apart. There, at one mean-value k-point, away from Γ, VASP relaxed 18 defect structures with PBEsol, and then, with r²SCAN+rVV10, the best at each charge that the defect held. A relaxation stops, often at its first step in the second functional, once it is predicted to gain under 4 meV more in the first or 8 meV in the second, and that gain is counted. One that runs out of steps may have up to 50 meV left. The size correction (after Kumagai and Oba) uses a static permittivity of 3.8 to 5.2 by axis. Of three sites it is on the one that is lowest at a charge of +1, by 0.48 and 0.49 eV in PBEsol. Its other charges were started only there, and on another site its levels may differ.", "The remaining notes are on the crystal's structure and ground state.", "r²SCAN makes azides too stable beside N₂. So an azide can seem stable though the real one would release energy by giving off N₂.", "The gap in r²SCAN+rVV10 is typically 20 to 30% too narrow, by our tests."], "caution": "Some of these results are doubtful; see the notes after them.", "structure": {"cell": {"a": 8.023, "b": 6.039, "c": 15.501, "beta": 99.05}, "sites": [["Zn", "4e", 0.0827, 0.0982, 0.2287], ["C", "4e", 0.1175, 0.6396, 0.9123], ["C", "4e", 0.1983, 0.7058, 0.5627], ["C", "4e", 0.2103, 0.6235, 0.0042], ["C", "4e", 0.3161, 0.0552, 0.5295], ["C", "4e", 0.397, 0.6174, 0.1684], ["C", "4e", 0.41, 0.0563, 0.6126], ["O", "4e", 0.0068, 0.7109, 0.3964], ["O", "4e", 0.1616, 0.5051, 0.8585], ["O", "4e", 0.2884, 0.5469, 0.699], ["N", "4e", 0.1285, 0.0899, 0.7757], ["N", "4e", 0.2472, 0.0575, 0.8327], ["N", "4e", 0.291, 0.7124, 0.6431], ["N", "4e", 0.3609, 0.022, 0.8852], ["H", "4e", 0.1207, 0.56, 0.5482], ["H", "4e", 0.3265, 0.1884, 0.484], ["H", "4e", 0.4689, 0.63, 0.2333], ["H", "4e", 0.4964, 0.1898, 0.634]], "relaxed_in": "r²SCAN+rVV10", "starting_structure": "a measured one from the Crystallography Open Database"}, "values": {"host_band_gap_eV": 4.22, "stable_charges": [1, 0, -1], "transition_levels": [{"charges": "+1/0", "above_valence_band_eV": 1.26, "below_conduction_band_eV": 2.97}, {"charges": "0/-1", "above_valence_band_eV": 1.75, "below_conduction_band_eV": 2.47}], "formation_energy_with_fermi_level_at_valence_band_top_eV": {"+1": -0.31, "0": 0.95, "-1": 2.7}, "formation_energy_with_fermi_level_in_mid_gap_eV": 0.59, "growth_for_these_energies": {"chemical_potentials_from_elements_at_0_K_eV": {"Cl": -1.93, "O": -2.32}, "in_equilibrium_with": ["the phases into which the crystal would decompose, in its place", "elemental C", "solid C₃H₆N₆", "solid ZnCO₃ from the Materials Project", "solid NH₄Cl from the Materials Project", "solid Zn(NH₃)₂Cl₂ (structure by analogy)"]}, "unpaired_electrons": {"+1": 0, "0": 1, "-1": 0}, "capture_of_a_carrier": {"charge_before": 0, "captures": "electron", "zero_phonon_line_eV": 2.47, "relaxation_energy_eV": 1.67, "mean_phonon_energy_meV": 43, "huang_rhys_factor": null, "classical_barrier_to_nonradiative_capture_eV": 0.1, "emission_peak_if_radiative_eV": 0.8, "emission_width_at_300_K_eV": 0.76}}, "ground_state": {"method": "r²SCAN+rVV10", "program": "our DFT code", "energy_above_hull_meV_per_atom": 365, "magnetic_order": "none"}, "notes_on_the_results": {"notes": ["Aligned by the mean electrostatic potential, HSE06's valence-band top lies 0.56 eV below r²SCAN+rVV10's, and its conduction-band bottom 0.41 eV above r²SCAN+rVV10's, whose gap is 3.26 eV with the supercell's settings. Unless it is said below, a deep level stays put while those edges move, so its depth changes by that edge's shift.", "The formation energies and levels are from single points in our DFT code with r²SCAN+rVV10, at the same k-point, on the structures that VASP relaxed: the perfect cell's and the defect's at charges of +1, 0 and −1. The elements' energies are our DFT code's too, as the chemical potentials are. The structures, the spins, the orbitals that decide which states count and the relaxation that follows a capture are VASP's. So are r²SCAN's own gap and band edges above, and the energy by which the perfect crystal traps a carrier, which therefore compares only roughly with the energies here.", "At a charge of +1, it has 1 N at 1.71 Å, where O had 1 N at 1.32 Å, and lies 0.8 Å off the site, and one Zn atom has moved 0.7 Å away from the defect's site. At a charge of 0, with one unpaired electron and 81% of the atoms' spin on one N and one Cl, it has 1 Zn at 2.27 Å, 1 N at 2.28 Å and 2 H at 2.51 to 2.62 Å, where O had 1 N at 1.32 Å, 1 Zn at 1.99 Å and 1 H at 2.32 Å, and lies 0.8 Å off the site, and one O atom has moved 1.1 Å away from the defect's site. At a charge of −1, it has 1 Zn at 2.20 Å and 1 H at 2.35 Å, where O had 1 N at 1.32 Å, 1 Zn at 1.99 Å and 1 H at 2.32 Å (of which 1 N is now 2.88 Å away), and lies 0.5 Å off the site, and 2 H atoms have moved 1.3 to 1.6 Å off their sites.", "By these energies the crystal can't form from H₂, N₂ and O₂ at 1000 K and 1 bar (−0.71 eV for H, −1.03 eV for N and −1.10 eV for O), so, of the growths that its competing phases allow, the one that needs the least of those gases is taken, whether or not it is the best. These energies put the crystal 365 meV per atom above its competing phases of other formulas, so it is taken as level with them, which narrows the chemical potentials' range or fixes them.", "At a charge of 0 the defect can capture an electron from the conduction-band bottom, which frees 2.47 eV. The atoms then move, by 14.0 amu^½ Å in mass-weighted distance, and give 1.67 eV to phonons, so the emission peaks at 0.80 eV. Of that relaxation, 0.14 eV is the correction for the cell's size, mostly for the ions' polarisation beyond it. The motion and its forces are only those within the cell. By the forces that set off that motion, the phonons' mean energy is 43 meV, and so the Huang–Rhys factor is 39. That makes the band 0.63 eV wide at half its height in the cold, and 0.76 eV at 300 K. The two states' parabolas cross 0.10 eV up, which is the classical barrier to capture without light. Any error in HSE06's gap passes into these energies. Stiff modes rule the phonons' mean energy, and far softer ones the atoms' motion, so that Huang–Rhys factor can't be trusted. The electron is taken from its band's edge, though by this method it first traps itself in this crystal, by perhaps 0.36 eV, which would lower the zero-phonon line by as much. In our tests in GaN, this method's emission peaks were 0.15 to 0.9 eV too low.", "With the Fermi level less than 0.31 eV above the valence-band top, or less than 1.52 eV below the conduction-band bottom, its energy is below zero, so it would form until it had pushed the Fermi level back. No growth is in equilibrium with so unstable a crystal. Its own atoms' chemical potentials are on average 0.36 eV higher than those that are used, and one element's may be many times that, which would shift the formation energies, but not the levels. The supercell's shape and volume were held, and the strain around this Cl reaches its images, so the formation energies may be too high or too low.", "Only the nearest neighbours are listed, so longer bonds may be left out. HSE06 often makes so wide a gap too narrow, by a few tenths of an eV or, in the widest, by over 2 eV, so levels may lie further from one edge or both than is given, and one just inside the true gap may be missed. The edges' error also passes into the formation energies of charged states, and of those with a shallow or localised carrier."]}, "run_times": {"this_property": ["Our DFT code, r²SCAN single point, 2 runs (72 atoms): 9 s (12 k-points) and 19 s (48 k-points) on 16 vCPUs (AMD EPYC).", "Our DFT code, r²SCAN single point with band energies, 4 runs (72 atoms): from 14 s (32 k-points, bands at 4 k-points) to 33 s (12 k-points, bands at 61 k-points) on 16 vCPUs (AMD EPYC), summing to 99 s.", "Our DFT code, HSE06 single point with band energies (72 atoms, 9 k-points, bands at 5 k-points): 7.0 min on 16 vCPUs (AMD EPYC).", "Our DFT code, r²SCAN DFPT Γ-point phonons, permittivity and Born charges with their ground state (72 atoms, 12 k-points, further k-points of its own for the field's response): 4.0 min on 16 vCPUs (AMD EPYC).", "pydefect, finite-size charge corrections, 20 runs: 2 to 3 s each on 4 vCPUs (AMD EPYC), summing to 49 s.", "Our DFT code, r²SCAN+rVV10 single point, 4 runs (144 atoms, 1 k-point): from 39 s (charged cell) to 90 s on 4 vCPUs (Intel Xeon), summing to 4.5 min.", "Our DFT code, r²SCAN+rVV10 single point with band energies (72 atoms, 32 k-points, bands at 4 k-points): 2.9 min on 4 vCPUs (Intel Xeon).", "Its runs, timed or not, include those on the perfect crystal, and any on an element, but not those behind its hull of competing phases."]}}